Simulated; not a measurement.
{"formula": "Cs2PaUS6", "space_group": "Fm-3m", "property": "orbital make-up of the electronic states", "method": {"name": "r²SCAN+rVV10, with Löwdin's projections of the states", "program": "our DFT code", "known_error": "In our tests on 61 crystals, our DFT code and VASP agreed within 0.05 eV on a centre and 1 point on a share nine times in ten, but another choice of orbitals often changes a share by 10 to 60% of itself, and typically moves a centre by 0.1 eV, or by 0.3 for an early metal's d and 0.7 for a metal's p."}, "notes": ["Our DFT code projects the states on free atoms' orbitals, made orthogonal by Löwdin's method, and our own script averages over energy, so counts and shares are approximate.", "A shell's centre is the mean energy of the middle 80% of its filled states, over all its element's atoms, and its marks are the means around their 10% and 90% points. Its count includes its share of the bonds, so a formally empty shell has one too.", "Energies are from the valence-band top, and states are counted down to −12 eV, or −17 for Cs 5p, Pa 6d, U 6d and S 3p. A shell may have gaps between its marks, so its centre is a mean and needn't be a level. Weight in a distant band can pull a mark far out, and the centre too.", "In reality the 5f states of Pa and U are much changed by spin–orbit coupling and by correlation, which are left out, so their figures are only a rough guide.", "The shares of the highest filled and the lowest empty state are means over any states that are degenerate with them. Those within 0.3 eV can differ, since a flatter band nearby can outweigh that state.", "The rest of the states lies in shells that aren't named, such as most elements' outer s, or in no orbital, as between the atoms. Most metals' empty p shells aren't projected on, so their neighbours' counts and shares take in part of that weight.", "The empty d shell of Cs isn't projected on, so the other atoms' shares take in part of that weight.", "The d shells of Pa and U are wide enough to take in part of the neighbours' states, so their weight in the filled states can be too high.", "These states are calculated without spin–orbit coupling, which would split Cs 5p.", "The remaining notes are on the crystal's structure and ground state.", "Few compounds of Pa have been made, so a missing competing phase is likelier than usual.", "A partly filled 5f shell has several states in r²SCAN, and a calculation can end in one that is up to 0.1 eV per atom above the lowest, with another gap and another ranking of the magnetic orders.", "The ground state's moments on uranium are the spins alone, without the orbital moments that spin–orbit coupling brings. The real moments on uranium, and their order, may be quite different, or they may vanish.", "r²SCAN puts the filled 5f levels of uranium too high and the empty ones too low, so the real gap may be much wider than r²SCAN's.", "With spin–orbit coupling a gap in r²SCAN+rVV10 is usually too narrow, so it needn't be nearer the real one than the gap without.", "r²SCAN+rVV10 can choose the wrong magnetic order, or give one to a crystal that really has none."], "structure": {"cell": {"a": 10.488}, "sites": [["Cs", "8c", 0.25, 0.25, 0.25], ["Pa", "4a", 0, 0, 0], ["U", "4b", 0.5, 0.5, 0.5], ["S", "24e", 0.2509, 0, 0]], "relaxed_in": "r²SCAN+rVV10", "starting_structure": "a calculated one from the Alexandria database"}, "values": {"filled_shells": {"Cs 5p": {"electrons_per_atom": 6.0, "centre_eV": -7.25, "lower_mark_eV": -7.4, "upper_mark_eV": -6.8}, "Pa 6d": {"electrons_per_atom": 2.8, "centre_eV": null, "lower_mark_eV": null, "upper_mark_eV": -1.9}, "Pa 5f": {"electrons_per_atom": 1.7, "centre_eV": -1.55, "lower_mark_eV": -3.5, "upper_mark_eV": -0.8}, "U 6d": {"electrons_per_atom": 2.7, "centre_eV": null, "lower_mark_eV": null, "upper_mark_eV": -1.9}, "U 5f": {"electrons_per_atom": 2.8, "centre_eV": -1.03, "lower_mark_eV": -2.3, "upper_mark_eV": -0.2}, "S 3p": {"electrons_per_atom": 4.5, "centre_eV": -1.91, "lower_mark_eV": -3.4, "upper_mark_eV": -0.7}}, "shares_within_0.3_eV_of_the_valence_band_top_percent": {"U 5f": 54, "S 3p": 44, "Pa 5f": 1, "the rest": 1}, "shares_within_0.3_eV_of_the_conduction_band_bottom_percent": {"U 5f": 61, "Pa 5f": 21, "S 3p": 10, "Pa 6d": 3, "the rest": 5}, "shares_of_the_highest_filled_state_percent": {"S 3p": 100}, "shares_of_the_lowest_empty_state_percent": {"U 5f": 60, "Pa 5f": 26, "S 3p": 5, "Pa 6d": 2, "the rest": 6}}, "ground_state": {"method": "r²SCAN+rVV10", "program": "our DFT code", "energy_above_hull_meV_per_atom": 0, "magnetic_order": "antiferromagnetic"}, "notes_on_the_results": {"notes": ["Part of Pa 6d lies far down, among the s bands, which pull its lower mark down to −11.9 eV, and can pull its centre too, which comes out at −4.42 eV, so neither is given as a value.", "Part of U 6d lies far down, among the s bands, which pull its lower mark down to −11.9 eV, and can pull its centre too, which comes out at −4.43 eV, so neither is given as a value.", "The highest energy at which Cs 5p holds most of the states is −7.13 eV, and the next band begins 3.05 eV above that."]}, "run_times": {"this_property": ["Our DFT code, r²SCAN+rVV10 single point with density of states (20 atoms, 5×5×5 k-mesh, 9×9×9 k-mesh for the density of states, spin-polarised): 73 s on 16 vCPUs (AMD EPYC)."]}}